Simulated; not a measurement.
{"formula": "MgFeIn4", "space_group": "Pmma", "property": "magnetic moments under pressure", "method": {"name": "r²SCAN, from cells of slightly less and more volume with the shape and atoms relaxed, at 0 K", "program": "dft", "known_error": "In our tests of r²SCAN on three strongly magnetic metals, the net moment's fall with pressure was within 12% of the measured one in two of them, but three times too small in YFe₂, and in 29 crystals whose d ln m/d ln V was 1 or more, another meta-GGA found no magnetic order in half, and typically differed by a factor of two in the rest."}, "notes": ["The remaining notes are on the crystal's structure and ground state.", "r²SCAN puts the magnetic metals Cr, Fe and Co too low in energy beside many of their compounds, so one that has been made can seem unstable, most of all where that element is among its competing phases.", "r²SCAN can give a metal moments that are too large, or that the real one lacks, and can choose the wrong order."], "caution": "The crystal's structure or ground state is in some doubt; see the notes after the results.", "structure": {"cell": {"a": 9.065, "b": 3.984, "c": 7.331}, "sites": [["Mg", "2e", 0.25, 0, 0.4296], ["Fe", "2e", 0.25, 0, 0.8138], ["In", "2a", 0, 0, 0], ["In", "2f", 0.25, 0.5, 0.0994], ["In", "4j", 0.0682, 0.5, 0.6796]], "relaxed_in": "r²SCAN", "starting_structure": "a guess, made by putting other elements into a known structure and scaling its cell"}, "values": {"log_moment_slope_with_log_volume": 1.13, "hydrostatic_bulk_modulus_GPa": 49.6}, "ground_state": {"method": "r²SCAN", "program": "dft", "energy_above_hull_meV_per_atom": 115, "magnetic_order": "antiferromagnetic"}, "notes_on_the_results": {"notes": ["With 2% less and more volume (steps of 0.02 in ln V), and the shape and atoms relaxed, in the same magnetic order, the pressure changes by +1.01 and −0.97 GPa, which is a bulk modulus of 49.6 GPa. Each 1% of volume changes a by 0.21%, b by 0.88% and c by −0.08%.", "The integral of the spin density's size, which is 0.51 μB per atom, changes by −2.23% when squeezed and by +2.28% when stretched, so d ln m/d ln V is 1.13.", "The remaining notes are on the crystal's structure and ground state.", "The crystal's relaxation moved far from the starting structure."]}, "run_times": {"this_property": ["r²SCAN relaxation in a fixed cell, 8 runs (12 atoms, 320 k-points, spin-polarised): from 49 s (2 steps) to 2.8 min (4 steps) on 16 vCPUs (Intel Xeon), summing to 14 min."]}}